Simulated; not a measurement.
{"formula": "NaSn2(PO4)3", "space_group": "R-3c", "property": "lattice thermal conductivity", "of": {"temperature_K": 300}, "method": {"name": "harmonic phonons by finite displacements in r²SCAN", "program": "Our DFT code for the forces and phonopy 4.13 for the interpolation, with our own scripts for the force constants and sums", "known_error": "In our tests of r²SCAN, 11 of 136 crystals with a measured structure had an imaginary mode, and in 7 crystals whose lowest mode was at 20i to 73i cm⁻¹, VASP's lay within 9 cm⁻¹ of it."}, "notes": ["The values leave out spin–orbit coupling.", "The remaining notes are on the crystal's structure and ground state.", "The gap in r²SCAN is typically 20 to 30% too narrow, by our tests."], "caution": "Some of these results are doubtful; see the notes after them.", "values": {"conductivity_W_per_m_K": null}, "structure": {"cell": {"a": 8.673, "c": 22.231}, "sites": [["Na", "6b", 0, 0, 0], ["Sn", "12c", 0, 0, 0.1452], ["P", "18e", 0.2926, 0, 0.25], ["O", "36f", 0.0182, 0.2053, 0.1929], ["O", "36f", 0.0222, 0.1887, 0.9146]], "relaxed_in": "r²SCAN", "starting_structure": "a calculated one from the Materials Project"}, "ground_state": {"method": "r²SCAN", "program": "our DFT code", "energy_above_hull_meV_per_atom": 0, "magnetic_order": "none"}, "notes_on_the_results": {"notes": ["No conductivity was calculated, since the Boltzmann equation needs every phonon to be real.", "There are imaginary modes at 1 of the 4 wavevectors that were calculated. The lowest calculated mode is 42i cm⁻¹ at Γ. It has 100% of its kinetic energy on O, and moves the atoms mostly perpendicular to c. O moves furthest. So the crystal would distort at 0 K, unless zero-point motion prevents it. Heat can make such a structure stable, which harmonic phonons can't show."]}, "run_times": {"this_property": ["Our DFT code, r²SCAN single point (36 atoms, 32 k-points): 24 s on 4 vCPUs (AMD EPYC).", "Our DFT code, r²SCAN single point, 85 runs: from 14 s (36 atoms, 32 k-points) to 49 s (72 atoms, 16 k-points) on 16 vCPUs (AMD EPYC), summing to 36 min.", "Our DFT code, r²SCAN DFPT permittivity and Born charges with their ground state (36 atoms, 25 k-points, further k-points of its own for the field's response): 22 s on 16 vCPUs (AMD EPYC).", "phonopy, phonon spectrum and thermal properties from given force constants (36 atoms): 35 s on 4 vCPUs (Intel Xeon).", "phonopy, phonon density of states from given force constants (36 atoms): 12 s on 4 vCPUs (Intel Xeon).", "Together these used 9.9 vCPU-hours."]}}